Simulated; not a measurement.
{"formula": "Rb2HfIBr5", "space_group": "I4mm", "property": "refractive index and optical absorption", "method": {"name": "r²SCAN+rVV10 by independent particles, moved to HSE06's gap, without excitons, local fields, phonons or spin–orbit coupling", "program": "dft", "known_error": "In our tests on 54 crystals with direct gaps over 1.2 eV, it missed the refractive index measured below the gap by 3% on average, while Abbe numbers were about a quarter too high, and absorption near the edge was often only half the measured."}, "notes": ["If p, d or f levels of I form a band edge, spin–orbit coupling mixes them, which can brighten a weak or forbidden transition, though not one that parity forbids, and can shrink the spread between polarisations.", "The onsets share the error of HSE06's gap. In our tests on 150 semiconductors to which it gave 1 to 4 eV, HSE06 missed the measured gap by 0.3 eV on average, and was up to about 1 eV too narrow in ionic ones.", "The remaining notes are on the crystal's structure and ground state.", "The gap of a halide in r²SCAN+rVV10 is typically 25 to 35% too narrow, by our tests.", "With spin–orbit coupling a gap in r²SCAN+rVV10 is usually too narrow, so it needn't be nearer the real one than the gap without."], "caution": "Some of these results are doubtful; see the notes after them.", "structure": {"cell": {"a": 7.542, "c": 10.939}, "sites": [["Rb", "4b", 0, 0.5, 0], ["Hf", "2a", 0, 0, 0.2471], ["I", "2a", 0, 0, 0.5083], ["Br", "2a", 0, 0, 0.0088], ["Br", "8c", 0.2438, 0.2438, 0.2525]], "relaxed_in": "r²SCAN+rVV10", "starting_structure": "a calculated one from the Alexandria database"}, "values": {"refractive_index_at_long_wavelengths": 1.91, "electronic_permittivity": 3.66, "refractive_index_at_589_nm": 1.98, "refractive_index_at_589_nm_by_polarisation": {"across c": 1.97, "along c": 2.0}, "birefringence_at_long_wavelengths": 0.023, "birefringence_at_589_nm": 0.031, "abbe_number": 18, "onset_of_direct_absorption_at_1_per_μm_eV": 3.71, "onset_above_band_gap_eV": 0.02, "onset_of_direct_absorption_at_10_per_μm_eV": 4.07, "direct_absorption_at_589_nm_per_μm": 0, "efficiency_of_an_ideal_solar_cell_0.5_μm_thick_by_direct_absorption_percent": 0.5}, "ground_state": {"method": "r²SCAN+rVV10", "program": "dft", "energy_above_hull_meV_per_atom": 8, "magnetic_order": "none"}, "notes_on_the_results": {"notes": ["Every transition is moved up by 0.69 eV, which makes the least direct gap 3.70 eV, as in HSE06. That is also its band gap.", "The transition across r²SCAN+rVV10's least direct gap, at Γ, is weak: its Kane energy 2|p|²/m is 0.39 eV, as a mean over polarisations (0.00 across c and 1.2 along c). Several states lie at each end, and the Kane energy is summed over those at one end. The first transition at that point whose mean Kane energy is 1 eV or more lies 0.32 eV higher.", "Some polarisation reaches 1 per μm at 3.70 eV, and at 3.85 eV all of them do, a spread of 0.15 eV. By axis, it is first reached at 3.85 eV across c and 3.70 eV along c.", "Up to 11 eV, the mean ε₂, smoothed by 0.1 eV, has peaks of 2.5 at 4.3 eV, 3.6 at 5.1 eV, 2.5 at 6.9 eV and 5.6 at 8.8 eV.", "Spin–orbit coupling, which is left out, narrows the least direct gap by 0.31 eV, and may move the onsets by as much."]}, "run_times": {"this_property": ["HSE06 single point with band energies (9 atoms, 16 k-points, bands at 2 k-points): 9 s on 16 vCPUs (AMD EPYC).", "r²SCAN+rVV10 single point with independent-particle optics (9 atoms, 75 k-points, 107 bands, k·p interpolation between the k-points): 92 s on 4 vCPUs (Intel Xeon).", "r²SCAN+rVV10 single point with independent-particle optics (9 atoms, 75 k-points, 1 k-point for the optics, 27 empty bands): 55 s on 4 vCPUs (Intel Xeon).", "Together these used 12 vCPU-minutes."]}}